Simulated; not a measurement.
{"formula": "Ca3MgSi2O8", "space_group": "C2/c", "property": "electric field gradients and quadrupole couplings", "method": {"name": "r²SCAN", "program": "dft", "known_error": "In our tests on 74 crystals, 83 quadrupole couplings of various elements lay typically 10% from the measured ones, and within 25% four times in five, though small ones can be far off."}, "notes": ["The gradients are for atoms at rest. Vzz is the tensor's principal value of largest size. A coupling is the size of eQVzz/h, for the isotope's tabulated quadrupole moment Q (Stone, IAEA, INDC(NDS)-0833, 2021). A site's number counts its element's sites in the structure's order.", "The remaining notes are on the crystal's structure and ground state.", "The gap in r²SCAN is typically 20 to 30% too narrow, by our tests."], "values": {"sites": {"Ca1": {"Vzz_1e21_V_per_m2": 4.37, "asymmetry": 0.39, "isotope": "43Ca", "quadrupole_coupling_size_MHz": 4.31, "highest_NQR_line_MHz": 0.909}, "Ca2": {"Vzz_1e21_V_per_m2": -4.12, "asymmetry": 0.55, "isotope": "43Ca", "quadrupole_coupling_size_MHz": 4.06, "highest_NQR_line_MHz": 0.844}, "Mg": {"Vzz_1e21_V_per_m2": -0.75, "asymmetry": 0.71, "Vzz_axis": "at 14° to its shortest bond (to O)", "isotope": "25Mg", "quadrupole_coupling_size_MHz": 3.62, "highest_NQR_line_MHz": 1.0}, "Si": {"Vzz_1e21_V_per_m2": -2.3, "asymmetry": 0.64}, "O1": {"Vzz_1e21_V_per_m2": 3.89, "asymmetry": 0.17, "isotope": "17O", "quadrupole_coupling_size_MHz": 2.41, "highest_NQR_line_MHz": 0.719}, "O2": {"Vzz_1e21_V_per_m2": 3.94, "asymmetry": 0.36, "isotope": "17O", "quadrupole_coupling_size_MHz": 2.44, "highest_NQR_line_MHz": 0.715}, "O3": {"Vzz_1e21_V_per_m2": 3.98, "asymmetry": 0.13, "isotope": "17O", "quadrupole_coupling_size_MHz": 2.46, "highest_NQR_line_MHz": 0.736}, "O4": {"Vzz_1e21_V_per_m2": 3.8, "asymmetry": 0.28, "isotope": "17O", "quadrupole_coupling_size_MHz": 2.35, "highest_NQR_line_MHz": 0.695}}}, "structure": {"cell": {"a": 9.394, "b": 5.273, "c": 13.258, "beta": 91.85}, "sites": [["Ca", "4e", 0, 0.0783, 0.25], ["Ca", "8f", 0.1753, 0.4829, 0.5873], ["Mg", "4a", 0, 0, 0], ["Si", "8f", 0.1519, 0.4791, 0.8626], ["O", "8f", 0.0548, 0.3177, 0.4246], ["O", "8f", 0.0788, 0.2013, 0.8758], ["O", "8f", 0.1646, 0.4145, 0.2499], ["O", "8f", 0.1949, 0.02, 0.0747]], "relaxed_in": "r²SCAN", "starting_structure": "a calculated one from the Open Quantum Materials Database"}, "ground_state": {"method": "r²SCAN", "program": "dft", "energy_above_hull_meV_per_atom": 18, "magnetic_order": "none"}, "run_times": {"this_property": ["r²SCAN single point with electric field gradients (28 atoms, 120 k-points): 9 s on 16 vCPUs (AMD EPYC)."]}}